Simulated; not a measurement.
{"formula": "Cu2ZnMnTe4", "space_group": "I-42m", "property": "band gap", "method": {"name": "HSE06, without phonons or spin–orbit coupling", "program": "dft", "known_error": "In our tests HSE06 left no gap in two magnets that are measured to have one of about 1 eV or more."}, "notes": ["The calculation keeps the crystal's symmetry, so it could miss a gap that needs orbitals or charges to order, or atoms to pair.", "The remaining notes are on the crystal's structure and ground state.", "r²SCAN+rVV10 can give a metal moments that are too large, or that the real one lacks, and can choose the wrong order."], "values": {"band_gap_eV": 0.0}, "structure": {"cell": {"a": 5.974, "c": 11.982}, "sites": [["Cu", "4d", 0, 0.5, 0.25], ["Zn", "2a", 0, 0, 0], ["Mn", "2b", 0, 0, 0.5], ["Te", "8i", 0.2514, 0.2514, 0.3686]], "relaxed_in": "r²SCAN+rVV10", "starting_structure": "a calculated one from the Open Quantum Materials Database"}, "ground_state": {"method": "r²SCAN+rVV10", "program": "dft", "energy_above_hull_meV_per_atom": 76, "band_gap_eV": 0.0, "band_gap_with_spin_orbit_eV": 0.0, "magnetic_order": "ferromagnetic"}, "notes_on_the_results": {"notes": ["It isn't counted as a half-metal in HSE06: the minority spin has a gap of 2.38 eV, but the Fermi level lies at or beyond its lower edge."]}, "run_times": {"this_property": ["HSE06 single point with band energies, 2 runs (8 atoms, 75 k-points, bands at 10 k-points, spin-polarised): 70 to 73 s each on 16 vCPUs (AMD EPYC).", "PBEsol+U single point, 2 runs (8 atoms, 16 k-points, spin-polarised): 7 to 8 s each on 4 vCPUs (AMD EPYC).", "PBEsol+U search for the lowest filling of the orbitals (8 atoms, 16 k-points, spin-polarised, light settings): 6 s on 4 vCPUs (AMD EPYC).", "Together these used 40 vCPU-minutes."]}}